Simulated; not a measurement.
{"formula": "Ra2EuSbO6", "space_group": "Fm-3m", "property": "effective masses", "method": {"name": "r²SCAN without spin–orbit coupling or phonons, as the bare bands' conductivity masses, averaged over each edge's carriers at 300 K", "program": "The DFT code and BoltzTraP2 26.3.1", "known_error": "We have no test on magnets or on bands as narrow as its electrons', whose masses depend strongly on the functional, and whose real carriers often hop as small polarons."}, "notes": ["The distance to the next band is the least at one k-point, among the states within 0.1 eV of the edge.", "The masses are averaged over magnetic domains.", "A density-of-states mass is that of one band with both spins which would hold as many carriers.", "Spin–orbit coupling on its heavy atoms can change the masses markedly.", "The moments are held in their order, which a real crystal may have lost at 300 K. Another order, even of nearly the same energy, can halve or double a heavy mass.", "The remaining notes are on the crystal's structure and ground state.", "Nearly all the compounds of Ra from which the hull is built are copies of like elements' compounds, so a missing competing phase is likelier than usual.", "r²SCAN puts Eu's filled 4f levels too high, which narrows the gap of a compound of divalent Eu or closes it, and its volume can be 5% too small. It also binds trivalent Eu too weakly, by about 0.6 eV for each Eu atom beyond its usual error, in our test against measurement.", "Beside the open 4f shell of trivalent Ce, Eu or Yb, the gap in r²SCAN usually opens at the 4f levels, and was 4 to 8 times too narrow in our tests on five oxides.", "r²SCAN can choose the wrong magnetic order, or give one to a crystal that really has none."], "caution": "Some of these results are doubtful; see the notes after them.", "values": {"electron_mass_mₑ": 4.7, "electron_density_of_states_mass_mₑ": 3.1, "effective_density_of_conduction_states_at_300_K_per_cm3": 1.4e+20, "conduction_bottom_at": "L", "distance_to_the_next_conduction_band_of_its_spin_eV": 4.16, "distance_to_the_conduction_bottom_of_the_other_spin_eV": 3.67, "hole_mass_mₑ": 2.1, "hole_density_of_states_mass_mₑ": 3.5, "effective_density_of_valence_states_at_300_K_per_cm3": 1.6e+20, "valence_top_at": "L", "distance_to_the_next_valence_band_of_its_spin_eV": 0.0, "distance_to_the_valence_top_of_the_other_spin_eV": 0.5}, "structure": {"cell": {"a": 8.598}, "sites": [["Ra", "8c", 0.25, 0.25, 0.25], ["Eu", "4a", 0, 0, 0], ["Sb", "4b", 0.5, 0.5, 0.5], ["O", "24e", 0.2668, 0, 0]], "relaxed_in": "r²SCAN", "starting_structure": "a guess, made by putting other elements into another crystal's structure, with its cell estimated from like compounds, by learned potentials and a fit to DFT's volumes"}, "ground_state": {"method": "r²SCAN", "program": "dft", "energy_above_hull_meV_per_atom": 0, "magnetic_order": "ferromagnetic"}, "notes_on_the_results": {"notes": ["The gap of these bands, 0.37 eV, is well under HSE06's, 3.34, so their edges may be other states than the real ones, or have other shapes.", "The remaining notes are on the crystal's structure and ground state.", "Its Eu has a moment of about 6 μB, which marks it as trivalent, or nearly so. The real trivalent ion has no moment in its ground state, since its orbital moment, which is left out here, cancels its spin. r²SCAN also puts its one empty majority-spin 4f level at or just above the Fermi level, which closes any real gap or makes it far too narrow.", "A distortion to a lower symmetry strains the crystal by up to 0.3%, which is averaged out in the structure that is given."]}, "run_times": {"this_property": ["r²SCAN single point with band energies, 5 runs (10 atoms, 6×6×6 k-mesh, spin-polarised): from 28 s (bands at 44 k-points) to 1.7 min (bands at 249 k-points) on 16 vCPUs, summing to 5.0 min.", "BoltzTraP2, band interpolation and Boltzmann transport (10 atoms, 6 bands, 531 irreducible k-points): 7 s on 4 vCPUs (AMD EPYC).", "Together these used 80 vCPU-minutes."]}}